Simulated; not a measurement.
{"formula": "Ag3Au4Sn", "space_group": "I4/mmm", "property": "relaxed structure and formation energy", "method": {"name": "r²SCAN", "program": "dft", "known_error": "On alloys and other crystals with few anions or none in our tests, it missed measured formation enthalpies by 0.05 eV per atom and volumes by 1.5% on average. Its competing phases and elements may have used any of our builds. Put on one zero, their energies agreed within 0.13 meV per atom in nine of ten, but about one magnetic run in fifty ended in another state."}, "notes": ["A learned potential took the relaxation's first steps, and DFT finished it. No distortion of lower symmetry was looked for, except any that an order of spins or orbitals brings, so the crystal may be unstable against one.", "The values with spin–orbit coupling rest on a further run, with no atom moved. All the others leave it out.", "The hull is built from a list of measured and predicted phases of these elements, in the same method. Most of those were relaxed by a learned potential and then loosely by DFT, which in a few left the potential's cell as it was.", "In our tests the cohesive energies of 22 transition metals missed by 0.4 eV per atom on average, and a compound carries its elements' errors in proportion.", "The states at the Fermi level are averaged over about 0.1 eV.", "A label such as Ag1 counts that element's sites, in the structure's order.", "The formation energy is relative to fcc Ag, fcc Au and grey Sn.", "Our list of phases has no other structure of this formula, so none was compared.", "r²SCAN puts grey tin, the reference for Sn, about 0.1 eV per atom too far below white tin, the metal (against the real difference in Mehl et al., arXiv:2010.07168). So a metal's formation energy can be about 0.1 eV too high for each Sn atom, as our fit to measured intermetallics also finds, with a wide scatter. That changes its energy above the hull only where elemental Sn is a competing phase."], "structure": {"cell": {"a": 4.307, "c": 15.643}, "sites": [["Ag", "2a", 0, 0, 0], ["Ag", "4e", 0, 0, 0.2481], ["Au", "8g", 0, 0.5, 0.1272], ["Sn", "2b", 0, 0, 0.5]], "relaxed_in": "r²SCAN", "before_relaxation": {"source": "a calculated one from the Alexandria database", "space_group": "I4/mmm", "cell": {"a": 4.346, "c": 15.838}, "sites": [["Ag", "2a", 0, 0, 0], ["Ag", "4e", 0, 0, 0.2482], ["Au", "8g", 0, 0.5, 0.1271], ["Sn", "2b", 0, 0, 0.5]]}}, "values": {"formation_energy_eV_per_atom": -0.044, "energy_above_hull_meV_per_atom": 48, "cohesive_energy_eV_per_atom": 3.24, "band_gap_eV": 0.0, "states_at_fermi_level_per_eV_per_atom": 0.25, "unenhanced_sommerfeld_coefficient_mJ_per_K2_per_mol_of_atoms": 0.59, "density_g_per_cm3": 14.08, "volume_Å3_per_atom": 18.14, "magnetic_order": "none", "formation_energy_with_spin_orbit_eV_per_atom": -0.036, "band_gap_with_spin_orbit_eV": 0.0, "states_at_fermi_level_with_spin_orbit_per_eV_per_atom": 0.26, "dimensions_of_bonding": 3, "is_polar": false, "nearest_neighbours_Å": {"Ag–Au": 2.87, "Au–Sn": 2.93}, "neighbours": {"Ag1": "8 Au at 2.93 Å and 4 Sn at 3.05 Å [cuboctahedron]", "Ag2": "8 Au (4 at 2.87 and 4 at 2.91 Å) and 4 Ag at 3.05 Å [cuboctahedron]", "Au": "6 Ag (2 at 2.87, 2 at 2.91 and 2 at 2.93 Å), 2 Sn at 2.93 Å and 4 Au at 3.05 Å [cuboctahedron]", "Sn": "8 Au at 2.93 Å and 4 Ag at 3.05 Å [cuboctahedron]"}, "lowest_mixture_of_other_formulas": [{"formula": "AgAu", "space_group": "P4/mmm", "share_of_atoms": 0.75, "formation_energy_eV_per_atom": -0.079, "structure_is_by_analogy": true}, {"formula": "AuSn", "space_group": "P6_3/mmc", "share_of_atoms": 0.25, "formation_energy_eV_per_atom": -0.13, "structure_is_from": "the Materials Project"}], "energy_above_that_mixture_meV_per_atom": 48}, "notes_on_the_results": {"notes": ["No lower state came from starting with parallel spins."]}, "run_times": {"relaxation_and_ground_state": ["The learned potential PET-MAD, first guess at the structure, which DFT may not use (8 atoms): 21 s on 4 vCPUs (AMD EPYC).", "r²SCAN single point, 5 runs (8 atoms): from 8 s (243 k-points, light settings) to 15 s (576 k-points) on 4 vCPUs (AMD EPYC), summing to 56 s.", "r²SCAN relaxation (8 atoms, 243 k-points, 11 steps): 29 s on 4 vCPUs (AMD EPYC).", "r²SCAN relaxation (8 atoms, 576 k-points, 7 steps): 14 s on 16 vCPUs (AMD EPYC).", "r²SCAN single point with band energies (8 atoms, 400 k-points, bands at 172 k-points): 10 s on 16 vCPUs (AMD EPYC).", "r²SCAN single point with density of states (8 atoms, 147 k-points, 1,176-point k-mesh for the density of states): 17 s on 4 vCPUs (AMD EPYC).", "r²SCAN+SOC single point with density of states (8 atoms, 147 k-points, 1,176-point k-mesh for the density of states): 18 s on 16 vCPUs (AMD EPYC).", "Together these used 19 vCPU-minutes."]}}